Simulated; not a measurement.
{"series": "dissociative adsorption, as the reaction changes (crystal: Si; face: (001)-2×1; cover of the other sites: H; a guest atom: with one P atom in the nearest like top site that isn't bonded to the site; at the two atoms of one dimer (bare Si and bare Si))", "what_changes": "the reaction", "about": "These values are gathered from the members' own records, and the series may have further members that aren't given here. A pair of members is compared in the methods that have both. The methods disagree on it if two put it in opposite orders, each by more than any stated margin, and it's otherwise too close to tell if one is within that margin. Signs are counted likewise. A percentage is null where the mean size is within the margin. Agreement between methods doesn't show that they're right.", "quantities": [{"quantity": "the barrier from the lowest earlier minimum on the surface to the saddle, in eV", "methods_and_checks": ["Plane-wave PAW DFT on slabs in the DFT code, with no zero-point terms. A learned potential proposed the structures, r²SCAN+rVV10 converged them, and any other method is a single point on those. This sort of step missed our check against measurements. Against 3 measured activation energies of hydrides' and HCl's sticking on Si(001) and Ge(001), with zero-point terms added and the lowest of our mechanisms for each, r²SCAN+rVV10 was off by 0.33 eV on average (98% of their mean size), and too low in each. On the same structures the error was 0.26 eV (77%) in HSE06-D3(BJ), 0.21 eV (62%) in rev-vdW-DF2, 0.19 eV (57%) in RPBE. An apparent activation energy of sticking is only a rough measure of the saddle's energy from the gas. RPBE has no dispersion term, so can put a state that dispersion binds, as it does a large adsorbed molecule, far too high. The methods' agreement is therefore also counted without it."], "members": [{"member": "B₂H₆(g) → BH₃* + BH₃(g)", "note": "Only a part of the step has a saddle."}, {"member": "Ge₂H₆(g) → GeH₃* + GeH₃*", "note": "No path was found."}, {"member": "SiHCl₃(g) → SiHCl₂* + Cl*", "r²SCAN+rVV10": 0.18, "HSE06-D3(BJ)": 0.14, "rev-vdW-DF2": 0.19, "RPBE": 0.29}, {"member": "SiH₂Cl₂(g) → SiH₂Cl* + Cl*", "r²SCAN+rVV10": 0.06, "HSE06-D3(BJ)": 0.03, "rev-vdW-DF2": 0.09, "RPBE": 0.08}, {"member": "Si₂H₆(g) → SiH₃* + SiH₃*", "r²SCAN+rVV10": 0.52, "HSE06-D3(BJ)": 0.58, "rev-vdW-DF2": 0.52, "RPBE": 0.54}], "agreement": {"margin": 0.03, "all methods but RPBE": {"on_each_member's_sign": {"agree": 2, "disagree": 0, "too_close_to_tell": 1}, "on_each_pair's_order": {"agree": 3, "disagree": 0}}, "all methods": {"on_each_member's_sign": {"agree": 2, "disagree": 0, "too_close_to_tell": 1}, "on_each_pair's_order": {"agree": 3, "disagree": 0}}, "HSE06-D3(BJ) against r²SCAN+rVV10": {"on_each_member's_sign": {"agree": 2, "disagree": 0, "too_close_to_tell": 1}, "on_each_pair's_order": {"agree": 3, "disagree": 0}, "mean_difference": -0.00333, "mean_absolute_difference_as_percent_of_the_mean_size": 17.1, "mean_absolute_difference_in_changes_between_members_as_percent_of_their_mean_size": 21.7}, "rev-vdW-DF2 against r²SCAN+rVV10": {"on_each_member's_sign": {"agree": 3, "disagree": 0}, "on_each_pair's_order": {"agree": 3, "disagree": 0}, "mean_difference": 0.0133, "mean_absolute_difference_as_percent_of_the_mean_size": 5.3, "mean_absolute_difference_in_changes_between_members_as_percent_of_their_mean_size": 6.5}, "RPBE against r²SCAN+rVV10": {"on_each_member's_sign": {"agree": 3, "disagree": 0}, "on_each_pair's_order": {"agree": 3, "disagree": 0}, "mean_difference": 0.05, "mean_absolute_difference_as_percent_of_the_mean_size": 19.7, "mean_absolute_difference_in_changes_between_members_as_percent_of_their_mean_size": 19.6}}}, {"quantity": "the largest rise on the whole way from the reactants to the products, any desorption included, in eV", "methods_and_checks": ["Plane-wave PAW DFT on slabs in the DFT code, with no zero-point terms. A learned potential proposed the structures, r²SCAN+rVV10 converged them, and any other method is a single point on those. This sort of step missed our check against measurements. Against 3 measured activation energies of hydrides' and HCl's sticking on Si(001) and Ge(001), with zero-point terms added and the lowest of our mechanisms for each, r²SCAN+rVV10 was off by 0.33 eV on average (98% of their mean size), and too low in each. On the same structures the error was 0.26 eV (77%) in HSE06-D3(BJ), 0.21 eV (62%) in rev-vdW-DF2, 0.19 eV (57%) in RPBE. An apparent activation energy of sticking is only a rough measure of the saddle's energy from the gas. RPBE has no dispersion term, so can put a state that dispersion binds, as it does a large adsorbed molecule, far too high. The methods' agreement is therefore also counted without it."], "members": [{"member": "B₂H₆(g) → BH₃* + BH₃(g)", "r²SCAN+rVV10": 0.57, "HSE06-D3(BJ)": 0.61, "rev-vdW-DF2": 0.54, "RPBE": 0.32}, {"member": "Ge₂H₆(g) → GeH₃* + GeH₃*", "note": "No path was found."}, {"member": "SiHCl₃(g) → SiHCl₂* + Cl*", "r²SCAN+rVV10": 0.18, "HSE06-D3(BJ)": 0.14, "rev-vdW-DF2": 0.19, "RPBE": 0.4}, {"member": "SiH₂Cl₂(g) → SiH₂Cl* + Cl*", "r²SCAN+rVV10": 0.06, "HSE06-D3(BJ)": 0.03, "rev-vdW-DF2": 0.09, "RPBE": 0.18}, {"member": "Si₂H₆(g) → SiH₃* + SiH₃*", "r²SCAN+rVV10": 0.52, "HSE06-D3(BJ)": 0.58, "rev-vdW-DF2": 0.52, "RPBE": 0.64}], "agreement": {"margin": 0.03, "all methods but RPBE": {"on_each_member's_sign": {"agree": 3, "disagree": 0, "too_close_to_tell": 1}, "on_each_pair's_order": {"agree": 5, "disagree": 0, "too_close_to_tell": 1}}, "all methods": {"on_each_member's_sign": {"agree": 3, "disagree": 0, "too_close_to_tell": 1}, "on_each_pair's_order": {"agree": 4, "disagree": 2}}, "HSE06-D3(BJ) against r²SCAN+rVV10": {"on_each_member's_sign": {"agree": 3, "disagree": 0, "too_close_to_tell": 1}, "on_each_pair's_order": {"agree": 5, "disagree": 0, "too_close_to_tell": 1}, "mean_difference": 0.0075, "mean_absolute_difference_as_percent_of_the_mean_size": 12.8, "mean_absolute_difference_in_changes_between_members_as_percent_of_their_mean_size": 19.8}, "rev-vdW-DF2 against r²SCAN+rVV10": {"on_each_member's_sign": {"agree": 4, "disagree": 0}, "on_each_pair's_order": {"agree": 5, "disagree": 0, "too_close_to_tell": 1}, "mean_difference": 0.0025, "mean_absolute_difference_as_percent_of_the_mean_size": 5.3, "mean_absolute_difference_in_changes_between_members_as_percent_of_their_mean_size": 10.2}, "RPBE against r²SCAN+rVV10": {"on_each_member's_sign": {"agree": 4, "disagree": 0}, "on_each_pair's_order": {"agree": 4, "disagree": 2}, "mean_difference": 0.0525, "mean_absolute_difference_as_percent_of_the_mean_size": 53.4, "mean_absolute_difference_in_changes_between_members_as_percent_of_their_mean_size": 75.4}}}, {"quantity": "the saddle's energy from the gas, in eV", "methods_and_checks": ["Plane-wave PAW DFT on slabs in the DFT code, with no zero-point terms. A learned potential proposed the structures, r²SCAN+rVV10 converged them, and any other method is a single point on those. This sort of step missed our check against measurements. Against 3 measured activation energies of hydrides' and HCl's sticking on Si(001) and Ge(001), with zero-point terms added and the lowest of our mechanisms for each, r²SCAN+rVV10 was off by 0.33 eV on average (98% of their mean size), and too low in each. On the same structures the error was 0.26 eV (77%) in HSE06-D3(BJ), 0.21 eV (62%) in rev-vdW-DF2, 0.19 eV (57%) in RPBE. An apparent activation energy of sticking is only a rough measure of the saddle's energy from the gas. RPBE has no dispersion term, so can put a state that dispersion binds, as it does a large adsorbed molecule, far too high. The methods' agreement is therefore also counted without it."], "members": [{"member": "B₂H₆(g) → BH₃* + BH₃(g)", "note": "Only a part of the step has a saddle."}, {"member": "Ge₂H₆(g) → GeH₃* + GeH₃*", "note": "No path was found."}, {"member": "SiHCl₃(g) → SiHCl₂* + Cl*", "r²SCAN+rVV10": -0.2, "HSE06-D3(BJ)": -0.4, "rev-vdW-DF2": -0.2, "RPBE": 0.4}, {"member": "SiH₂Cl₂(g) → SiH₂Cl* + Cl*", "r²SCAN+rVV10": -0.34, "HSE06-D3(BJ)": -0.52, "rev-vdW-DF2": -0.32, "RPBE": 0.18}, {"member": "Si₂H₆(g) → SiH₃* + SiH₃*", "r²SCAN+rVV10": 0.05, "HSE06-D3(BJ)": -0.07, "rev-vdW-DF2": 0.08, "RPBE": 0.64}], "agreement": {"margin": 0.03, "all methods but RPBE": {"on_each_member's_sign": {"agree": 2, "disagree": 1}, "on_each_pair's_order": {"agree": 3, "disagree": 0}}, "all methods": {"on_each_member's_sign": {"agree": 0, "disagree": 3}, "on_each_pair's_order": {"agree": 3, "disagree": 0}}, "HSE06-D3(BJ) against r²SCAN+rVV10": {"on_each_member's_sign": {"agree": 2, "disagree": 1}, "on_each_pair's_order": {"agree": 3, "disagree": 0}, "mean_difference": -0.167, "mean_absolute_difference_as_percent_of_the_mean_size": 84.7, "mean_absolute_difference_in_changes_between_members_as_percent_of_their_mean_size": 20.5}, "rev-vdW-DF2 against r²SCAN+rVV10": {"on_each_member's_sign": {"agree": 3, "disagree": 0}, "on_each_pair's_order": {"agree": 3, "disagree": 0}, "mean_difference": 0.0167, "mean_absolute_difference_as_percent_of_the_mean_size": 8.5, "mean_absolute_difference_in_changes_between_members_as_percent_of_their_mean_size": 7.7}, "RPBE against r²SCAN+rVV10": {"on_each_member's_sign": {"agree": 1, "disagree": 2}, "on_each_pair's_order": {"agree": 3, "disagree": 0}, "mean_difference": 0.57, "mean_absolute_difference_as_percent_of_the_mean_size": 289.8, "mean_absolute_difference_in_changes_between_members_as_percent_of_their_mean_size": 20.5}}}, {"quantity": "the adsorption energy, in eV", "methods_and_checks": ["Plane-wave PAW DFT on slabs in the DFT code, with no zero-point terms. A learned potential proposed the structures, r²SCAN+rVV10 converged them, and any other method is a single point on those. This sort of step missed our check against measurements. Against 3 measured activation energies of hydrides' and HCl's sticking on Si(001) and Ge(001), with zero-point terms added and the lowest of our mechanisms for each, r²SCAN+rVV10 was off by 0.33 eV on average (98% of their mean size), and too low in each. On the same structures the error was 0.26 eV (77%) in HSE06-D3(BJ), 0.21 eV (62%) in rev-vdW-DF2, 0.19 eV (57%) in RPBE. An apparent activation energy of sticking is only a rough measure of the saddle's energy from the gas. RPBE has no dispersion term, so can put a state that dispersion binds, as it does a large adsorbed molecule, far too high. The methods' agreement is therefore also counted without it."], "members": [{"member": "B₂H₆(g) → BH₃* + BH₃(g)", "r²SCAN+rVV10": -0.3, "HSE06-D3(BJ)": -0.37, "rev-vdW-DF2": -0.29, "RPBE": 0.07}, {"member": "Ge₂H₆(g) → GeH₃* + GeH₃*", "r²SCAN+rVV10": -0.55, "HSE06-D3(BJ)": -0.74, "rev-vdW-DF2": -0.55, "RPBE": 0.18}, {"member": "SiHCl₃(g) → SiHCl₂* + Cl*", "r²SCAN+rVV10": -0.38, "HSE06-D3(BJ)": -0.54, "rev-vdW-DF2": -0.39, "RPBE": 0.12}, {"member": "SiH₂Cl₂(g) → SiH₂Cl* + Cl*", "r²SCAN+rVV10": -0.4, "HSE06-D3(BJ)": -0.55, "rev-vdW-DF2": -0.41, "RPBE": 0.11}, {"member": "Si₂H₆(g) → SiH₃* + SiH₃*", "r²SCAN+rVV10": -0.47, "HSE06-D3(BJ)": -0.65, "rev-vdW-DF2": -0.45, "RPBE": 0.1}], "agreement": {"margin": 0.03, "all methods but RPBE": {"on_each_member's_sign": {"agree": 5, "disagree": 0}, "on_each_pair's_order": {"agree": 9, "disagree": 0, "too_close_to_tell": 1}}, "all methods": {"on_each_member's_sign": {"agree": 0, "disagree": 5}, "on_each_pair's_order": {"agree": 0, "disagree": 6, "too_close_to_tell": 4}}, "HSE06-D3(BJ) against r²SCAN+rVV10": {"on_each_member's_sign": {"agree": 5, "disagree": 0}, "on_each_pair's_order": {"agree": 9, "disagree": 0, "too_close_to_tell": 1}, "mean_difference": -0.15, "mean_absolute_difference_as_percent_of_the_mean_size": 35.7, "mean_absolute_difference_in_changes_between_members_as_percent_of_their_mean_size": 45.8}, "rev-vdW-DF2 against r²SCAN+rVV10": {"on_each_member's_sign": {"agree": 5, "disagree": 0}, "on_each_pair's_order": {"agree": 9, "disagree": 0, "too_close_to_tell": 1}, "mean_difference": 0.002, "mean_absolute_difference_as_percent_of_the_mean_size": 2.4, "mean_absolute_difference_in_changes_between_members_as_percent_of_their_mean_size": 13.6}, "RPBE against r²SCAN+rVV10": {"on_each_member's_sign": {"agree": 0, "disagree": 5}, "on_each_pair's_order": {"agree": 0, "disagree": 6, "too_close_to_tell": 4}, "mean_difference": 0.536, "mean_absolute_difference_as_percent_of_the_mean_size": 127.6, "mean_absolute_difference_in_changes_between_members_as_percent_of_their_mean_size": 133.9}}}, {"quantity": "the reaction energy, in eV", "methods_and_checks": ["Plane-wave PAW DFT on slabs in the DFT code, with no zero-point terms. A learned potential proposed the structures, r²SCAN+rVV10 converged them, and any other method is a single point on those. This sort of step missed our check against measurements. Against 3 measured activation energies of hydrides' and HCl's sticking on Si(001) and Ge(001), with zero-point terms added and the lowest of our mechanisms for each, r²SCAN+rVV10 was off by 0.33 eV on average (98% of their mean size), and too low in each. On the same structures the error was 0.26 eV (77%) in HSE06-D3(BJ), 0.21 eV (62%) in rev-vdW-DF2, 0.19 eV (57%) in RPBE. An apparent activation energy of sticking is only a rough measure of the saddle's energy from the gas. RPBE has no dispersion term, so can put a state that dispersion binds, as it does a large adsorbed molecule, far too high. The methods' agreement is therefore also counted without it."], "members": [{"member": "B₂H₆(g) → BH₃* + BH₃(g)", "r²SCAN+rVV10": -0.15, "HSE06-D3(BJ)": -0.1, "rev-vdW-DF2": -0.03, "RPBE": 0.17}, {"member": "Ge₂H₆(g) → GeH₃* + GeH₃*", "r²SCAN+rVV10": -2.7, "HSE06-D3(BJ)": -2.9, "rev-vdW-DF2": -2.5, "RPBE": -1.89}, {"member": "SiHCl₃(g) → SiHCl₂* + Cl*", "r²SCAN+rVV10": -2.5, "HSE06-D3(BJ)": -2.74, "rev-vdW-DF2": -2.36, "RPBE": -1.53}, {"member": "SiH₂Cl₂(g) → SiH₂Cl* + Cl*", "r²SCAN+rVV10": -2.41, "HSE06-D3(BJ)": -2.58, "rev-vdW-DF2": -2.25, "RPBE": -1.68}, {"member": "Si₂H₆(g) → SiH₃* + SiH₃*", "r²SCAN+rVV10": -2.7, "HSE06-D3(BJ)": -2.89, "rev-vdW-DF2": -2.52, "RPBE": -1.92}], "agreement": {"margin": 0.03, "all methods but RPBE": {"on_each_member's_sign": {"agree": 4, "disagree": 0, "too_close_to_tell": 1}, "on_each_pair's_order": {"agree": 9, "disagree": 0, "too_close_to_tell": 1}}, "all methods": {"on_each_member's_sign": {"agree": 4, "disagree": 1}, "on_each_pair's_order": {"agree": 8, "disagree": 1, "too_close_to_tell": 1}}, "HSE06-D3(BJ) against r²SCAN+rVV10": {"on_each_member's_sign": {"agree": 5, "disagree": 0}, "on_each_pair's_order": {"agree": 9, "disagree": 0, "too_close_to_tell": 1}, "mean_difference": -0.15, "mean_absolute_difference_as_percent_of_the_mean_size": 8.1, "mean_absolute_difference_in_changes_between_members_as_percent_of_their_mean_size": 11.3}, "rev-vdW-DF2 against r²SCAN+rVV10": {"on_each_member's_sign": {"agree": 4, "disagree": 0, "too_close_to_tell": 1}, "on_each_pair's_order": {"agree": 9, "disagree": 0, "too_close_to_tell": 1}, "mean_difference": 0.16, "mean_absolute_difference_as_percent_of_the_mean_size": 7.6, "mean_absolute_difference_in_changes_between_members_as_percent_of_their_mean_size": 3.7}, "RPBE against r²SCAN+rVV10": {"on_each_member's_sign": {"agree": 4, "disagree": 1}, "on_each_pair's_order": {"agree": 8, "disagree": 1, "too_close_to_tell": 1}, "mean_difference": 0.722, "mean_absolute_difference_as_percent_of_the_mean_size": 34.5, "mean_absolute_difference_in_changes_between_members_as_percent_of_their_mean_size": 25.6}}}]}